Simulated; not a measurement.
{"formula": "Rb2LiNbCl6", "space_group": "C2/m", "property": "Bader charges", "method": {"name": "r²SCAN+rVV10, with Bader's analysis of the density", "program": "our DFT code", "known_error": "In our tests on over 100 crystals, our DFT code's and VASP's mean charges of an element differed by 0.01 e in the median, and by about 0.3 e at most, in perchlorates, where our DFT code's match a calculation with all the electrons."}, "notes": ["A Bader charge is not an oxidation state: in a salt it's usually smaller, and in an alloy it also counts how the atoms share the space.", "Our own script averages the atoms' charges, and gives any maximum of the density on a bond between two like atoms of a non-metal or metalloid to those atoms.", "The remaining notes are on the crystal's structure and ground state.", "Without a U, the gap in r²SCAN+rVV10 of a compound with moments on an open d shell can be several times too narrow.", "r²SCAN+rVV10 can choose the wrong magnetic order, or give one to a crystal that really has none."], "caution": "The crystal's structure or ground state is in some doubt; see the notes after the results.", "values": {"mean_charges_e": {"Rb": 0.88, "Li": 0.91, "Nb": 1.86, "Cl": -0.76}, "mean_basin_volumes_Å3": {"Rb": 27.6, "Li": 3.5, "Nb": 13.7, "Cl": 30.3}}, "structure": {"cell": {"a": 12.253, "b": 7.032, "c": 12.441, "beta": 108.63}, "sites": [["Rb", "4i", 0.1234, 0, 0.3801], ["Rb", "4i", 0.2967, 0, 0.8699], ["Li", "4i", 0.4101, 0, 0.238], ["Nb", "2a", 0, 0, 0], ["Nb", "2d", 0, 0.5, 0.5], ["Cl", "4i", 0.1972, 0, 0.1393], ["Cl", "4i", 0.3825, 0, 0.6323], ["Cl", "8j", 0.0578, 0.2477, 0.8864], ["Cl", "8j", 0.1244, 0.2533, 0.6207]], "relaxed_in": "r²SCAN+rVV10", "starting_structure": "a calculated one from the Alexandria database"}, "ground_state": {"method": "r²SCAN+rVV10", "program": "our DFT code", "energy_above_hull_meV_per_atom": 21, "magnetic_order": "antiferromagnetic", "kind_of_order_is_decided_in_this_method": false}, "notes_on_the_results": {"notes": ["The remaining notes are on the crystal's structure and ground state.", "The crystal's relaxation began in space group R-3m with 20 atoms in the primitive cell, and didn't keep that symmetry.", "The magnetic order is undecided, since the lowest states are too close to rank with confidence."]}, "run_times": {"this_property": ["Our DFT code, r²SCAN+rVV10 single point with Bader charges (40 atoms, 48 k-points, spin-polarised): 2.3 min on 16 vCPUs (Intel Xeon)."]}}